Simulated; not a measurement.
{"formula": "Gd2Ti2O5S2", "space_group": "I4/mmm", "property": "Bader charges", "method": {"name": "r²SCAN, with Bader's analysis of the density", "program": "our DFT code", "known_error": "In our tests on over 100 crystals, our DFT code's and VASP's mean charges of an element differed by 0.01 e in the median, and by about 0.3 e at most, in perchlorates, where our DFT code's match a calculation with all the electrons."}, "notes": ["Sites are numbered by element in the order of the structure's list, and are given only where an element's atoms differ by 0.05 e or more.", "A Bader charge is not an oxidation state: in a salt it's usually smaller, and in an alloy it also counts how the atoms share the space.", "Our own script averages the atoms' charges, and gives any maximum of the density on a bond between two like atoms of a non-metal or metalloid to those atoms.", "The remaining notes are on the crystal's structure and ground state.", "The gap in r²SCAN is typically 20 to 30% too narrow, by our tests.", "r²SCAN can choose the wrong magnetic order, or give one to a crystal that really has none."], "values": {"mean_charges_e": {"Gd": 2.03, "Ti": 2.33, "O": -1.23, "S": -1.27}, "charges_of_unlike_sites_e": {"O1": -1.09, "O2": -1.27}, "mean_basin_volumes_Å3": {"Gd": 14.4, "Ti": 7.4, "O": 14.5, "S": 23.6}}, "structure": {"cell": {"a": 3.795, "c": 23.057}, "sites": [["Gd", "4e", 0, 0, 0.3339], ["Ti", "4e", 0, 0, 0.0779], ["O", "2a", 0, 0, 0], ["O", "8g", 0, 0.5, 0.098], ["S", "4e", 0, 0, 0.2041]], "relaxed_in": "r²SCAN", "starting_structure": "a calculated one, made by putting other elements into a structure from the Materials Project or the Crystallography Open Database and relaxing it with the learned potential PET-OMat"}, "ground_state": {"method": "r²SCAN", "program": "our DFT code", "energy_above_hull_meV_per_atom": 0, "magnetic_order": "antiferromagnetic"}, "run_times": {"this_property": ["Our DFT code, r²SCAN single point with Bader charges (22 atoms, 196 k-points, spin-polarised): 51 s on 16 vCPUs (AMD EPYC)."]}}